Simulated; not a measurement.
{"formula": "Zr2RhZn3", "space_group": "R-3m", "property": "a calculation that gave no result", "of": {"calculation": "magnetocrystalline anisotropy", "settings": {"functional": "r2SCAN", "self-consistent": false}}, "method": {"name": "magnetocrystalline anisotropy, for the crystal as relaxed in r²SCAN", "program": "dft"}, "notes": ["The remaining notes are on the crystal's structure and ground state.", "r²SCAN can give a metal moments that are too large, or that the real one lacks, and can choose the wrong order."], "structure": {"cell": {"a": 5.15, "c": 12.825}, "sites": [["Zr", "6c", 0, 0, 0.3742], ["Rh", "3a", 0, 0, 0], ["Zn", "9d", 0.5, 0, 0.5]], "relaxed_in": "r²SCAN", "starting_structure": "a calculated one from the Alexandria database"}, "ground_state": {"method": "r²SCAN", "program": "dft", "energy_above_hull_meV_per_atom": 94, "magnetic_order": "ferromagnetic"}, "notes_on_the_results": {"notes": ["The anisotropy is not settled, since the spins' response to spin–orbit coupling could not be solved."]}, "run_times": {"this_calculation": ["r²SCAN single point with force-theorem magnetic anisotropy, stopped by an error (6 atoms, 7×7×7 k-mesh, spin-polarised): 15 s on 16 vCPUs (Intel Xeon)."]}}